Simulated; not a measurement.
{"formula": "Hf4Ni2SbP", "space_group": "Pm", "property": "Mössbauer parameters", "of": {"nucleus": "121Sb"}, "method": {"name": "r²SCAN", "program": "dft", "known_error": "In our tests its isomer shifts missed 16 measured ones by 0.5 mm/s on average, and its quadrupole couplings missed 83 measured ones of various elements, three of them Sb's, by 10% in the median."}, "notes": ["The parameters are for atoms at rest. Velocities are for the γ ray of 37.13 keV. The coupling is eQVzz, for the ground level's tabulated quadrupole moment Q of −543 mb (Stone, IAEA, INDC(NDS)-0833, 2021).", "The isomer shift is against InSb, from the density at the nucleus by a straight line that is fitted to the measured shifts of 16 sites. In our tests that line put InSb itself at +0.47 mm/s, and not at zero. How well it ranks similar crystals hasn't been tested.", "Spin–orbit coupling is left out, which can move the gradients at and beside Hf and Sb. In our tests it moved some heavy elements' by next to nothing, and Bi's in Bi₂Se₃ by over half."], "values": {"sites": {"Sb": {"isomer_shift_mm_per_s": 2.4, "quadrupole_coupling_mm_per_s": -1.33, "Vzz_1e21_V_per_m2": 3.03, "asymmetry": 0.1, "Vzz_axis": "at 66° to its shortest bond (to Ni)"}}}, "structure": {"cell": {"a": 5.335, "b": 3.658, "c": 7.656, "beta": 109.35}, "sites": [["Hf", "1a", 0, 0, 0], ["Hf", "1a", 0.4971, 0, 0.516], ["Hf", "1b", 0.0895, 0.5, 0.68], ["Hf", "1b", 0.5317, 0.5, 0.1252], ["Ni", "1a", 0.439, 0, 0.8681], ["Ni", "1b", 0.1724, 0.5, 0.2793], ["Sb", "1a", 0.9184, 0, 0.3684], ["P", "1b", 0.6483, 0.5, 0.7888]], "relaxed_in": "r²SCAN", "starting_structure": "a calculated one from the Open Quantum Materials Database"}, "ground_state": {"method": "r²SCAN", "program": "dft", "energy_above_hull_meV_per_atom": 47, "magnetic_order": "none"}, "notes_on_the_results": {"notes": ["By Löwdin's projections, Sb's valence shell holds 1.44 s and 3.79 p electrons, of which the p orbital along the axis of Vzz holds 1.26 electrons, and the two across it 1.27 each on average. These counts move charge from anions to cations, so they compare only between sites with like neighbours, and to about 0.03 electron. In our tests an imbalance of under 0.2 electron followed the gradient poorly. In a few test crystals an s electron was worth about −19 mm/s of shift, and a p electron +1."]}, "run_times": {"this_property": ["r²SCAN single point with electric field gradients, 2 runs (8 atoms): 45 s (1,350 k-points) and 91 s (2,816 k-points) on 16 vCPUs (AMD EPYC).", "r²SCAN single point (8 atoms, 630 k-points): 47 s on 16 vCPUs (Intel Xeon).", "Together these used 49 vCPU-minutes."]}}